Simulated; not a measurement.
{"formula": "Cs2In3", "space_group": "I4/mmm", "property": "Seebeck coefficient against doping and temperature", "of": {"carriers": "electrons"}, "method": {"name": "Boltzmann equation at a constant relaxation time, on r²SCAN's bands with spin–orbit coupling", "program": "The DFT code and BoltzTraP2 26.3.1", "known_error": "In our tests on six undoped semimetals at 300 K, it had the wrong sign in four, and missed the measured coefficients by 9 to 177 μV/K. In later tests with the DFT code on ScAs and WSi₂, whose bands overlap by over 1 eV, it had the right signs, and missed their small coefficients by up to 7 μV/K. In our tests on 18 doped crystals with gaps under 1 eV in r²SCAN, it missed 76 measured coefficients by 24 μV/K in the median, and nine in ten by under 100."}, "notes": ["BoltzTraP2 interpolated the bands from 196 k-points that symmetry leaves distinct, and misses further points near the edges by about 1 meV.", "The undoped values hang on the gap, and the coefficient above all on the assumption that electrons and holes have the same relaxation time.", "Each mass is that of one parabolic band with as many electrons and the same conductivity or Seebeck coefficient. Those are of the electrons alone, and count the undoped crystal's own among them.", "While one sign of carrier conducts, the coefficient depends on how the relaxation time changes with energy, and not on its length. The second set of values has scattering in proportion to the density of states, which in doped crystals missed measurements by more, nearly always falling short, and sometimes had the wrong sign.", "Doping only moves the Fermi level in the static crystal's bands, which is crude at 10²¹ per cm³. Phonon drag and polarons are left out, and whether the crystal can be so doped or so heated isn't calculated."], "caution": "Some of these results are doubtful; see the notes after them.", "structure": {"cell": {"a": 6.97, "c": 16.777}, "sites": [["Cs", "4d", 0, 0.5, 0.25], ["Cs", "4e", 0, 0, 0.3881], ["In", "4e", 0, 0, 0.1392], ["In", "8i", 0.2949, 0, 0]], "relaxed_in": "r²SCAN", "starting_structure": "a calculated one from the Materials Project"}, "values": {"net_doping_per_cm3": [1e+18, 1e+19, 1e+20, 1e+21], "seebeck_coefficient_microvolt_per_K": {"300 K": [-86, -91, -39, null], "600 K": [-78, -83, -77, null], "900 K": [-75, -79, -94, -57]}, "seebeck_coefficient_with_scattering_by_density_of_states_microvolt_per_K": {"300 K": [-99, -78, 5, null], "600 K": [-77, -70, -12, null], "900 K": [-65, -62, -29, 37]}, "seebeck_coefficient_by_axis_microvolt_per_K": {"a": {"300 K": [-90, -92, -35, null], "600 K": [-77, -82, -69, null], "900 K": [-68, -72, -82, -44]}, "c": {"300 K": [92, -2, -110, null], "600 K": [-92, -121, -181, null], "900 K": [-162, -172, -206, -91]}}, "conductivity_over_relaxation_time_1e18_per_ohm_m_s": {"300 K": [3.7, 4.6, 15, null], "600 K": [6.9, 7.4, 15, null], "900 K": [10, 10, 15, 47]}, "conductivity_over_relaxation_time_by_axis_1e18_per_ohm_m_s": {"a": {"300 K": [5.3, 6.8, 22, null], "600 K": [10, 11, 20, null], "900 K": [14, 14, 20, 51]}, "c": {"300 K": [0.25, 0.23, 2.5, null], "600 K": [0.88, 0.93, 3.0, null], "900 K": [2.2, 2.3, 4.2, 40]}}, "undoped_seebeck_coefficient_microvolt_per_K": {"300 K": -84, "600 K": -77, "900 K": -75}, "undoped_seebeck_coefficient_with_scattering_by_density_of_states_microvolt_per_K": {"300 K": -101, "600 K": -78, "900 K": -65}, "undoped_seebeck_coefficient_by_axis_microvolt_per_K": {"a": {"300 K": -89, "600 K": -76, "900 K": -68}, "c": {"300 K": 100, "600 K": -89, "900 K": -160}}, "undoped_conductivity_over_relaxation_time_1e18_per_ohm_m_s": {"300 K": 3.6, "600 K": 6.9, "900 K": 10}, "undoped_conductivity_over_relaxation_time_by_axis_1e18_per_ohm_m_s": {"a": {"300 K": 5.2, "600 K": 9.9, "900 K": 14}, "c": {"300 K": 0.26, "600 K": 0.87, "900 K": 2.2}}, "undoped_carriers_of_each_sign_per_cm3": {"300 K": 1e+19, "600 K": 2.9e+19, "900 K": 5.7e+19}, "fermi_level_above_the_conduction_band_bottom_eV": {"300 K": [0.03, 0.04, 0.19, null], "600 K": [0.05, 0.06, 0.17, null], "900 K": [0.07, 0.07, 0.15, 0.49]}, "conductivity_mass_in_electron_masses": {"300 K": [0.096, 0.1, 0.18, null], "600 K": [0.14, 0.15, 0.2, null], "900 K": [0.2, 0.2, 0.24, 0.6]}, "seebeck_mass_in_electron_masses": {"300 K": [0.28, 0.27, 0.28, null], "600 K": [0.28, 0.28, 0.31, null], "900 K": [0.33, 0.33, 0.36, 0.65]}, "highest_power_factor_over_relaxation_time_1e10_W_per_m_K2_s": {"300 K": 4.1, "600 K": 8.5, "900 K": 16}, "doping_at_that_power_factor_per_cm3": {"300 K": 2e+19, "600 K": 9e+19, "900 K": 1e+21}, "seebeck_coefficient_at_that_power_factor_microvolt_per_K": {"300 K": -84, "600 K": -78, "900 K": -58}, "gap_of_these_bands_eV": 0.0}, "ground_state": {"method": "r²SCAN", "program": "dft", "energy_above_hull_meV_per_atom": 0, "magnetic_order": "none"}, "notes_on_the_results": {"notes": ["The undoped crystal's own electrons and holes change the coefficient by 10 μV/K or more up to 10¹⁹ per cm³ at 300 K, up to 10¹⁹ at 600 K and up to 10²⁰ at 900 K, and the second set's often at heavier doping and lower temperature too. Those values hang on the gap, and on giving electrons and holes the same relaxation time. r²SCAN can close a real gap. HSE06 gives these bands a gap of 0.16 eV.", "The bands have next to no gap or overlap, against a gap or overlap of under 0.05 eV without spin–orbit coupling. A narrow gap or an overlap can change much with the method, and these results with it.", "Within 0.3 eV of their bottom, the conduction bands have minima at the zone-boundary point k = (0.5, 0.5, 0.5) (2 valleys) and at Γ (one valley, 0.20 eV higher). Here k is in the reciprocal axes of the conventional cell. Valleys with a barrier of under 15 meV between them count as one.", "If the real crystal has a gap, even HSE06 may leave it too narrow or closed, since the structure was relaxed without one, which can move the bonds that set it.", "A null Seebeck coefficient at one doping is where the Fermi level would lie over 0.5 eV beyond the gap, which wasn't calculated.", "The values without an axis are for grains of all orientations side by side. It can conduct under 5% as well along c as it does at best, so the coefficient there is of little use, and a few carriers of the other sign can set it.", "The highest power factor is sought among the dopings of 10¹⁷ to 10²¹ per cm³ that give the coefficient the carriers' own sign, and leave the Fermi level within 0.5 eV of the gap. At 300, 600 and 900 K its coefficient is under 100 μV/K in size, so the carriers' own conduction of heat would leave a poor thermoelectric.", "The remaining notes are on the crystal's structure and ground state.", "The crystal's relaxation began in space group I-4m2 with 10 atoms in the primitive cell, and ended within 0.03 Å of the higher symmetry of space group I4/mmm.", "The ground state's bands, in r²SCAN, touch or overlap only slightly, and that functional can close a real gap."]}, "run_times": {"this_property": ["r²SCAN+SOC single point with band energies, 4 runs (10 atoms, 75 k-points): from 9 s (bands at 20 k-points) to 56 s (bands at 75 k-points) on 16 vCPUs, summing to 1.7 min.", "BoltzTraP2, band interpolation and Boltzmann transport (10 atoms, 8 bands, 196 irreducible k-points): 5 s on 4 vCPUs (Intel Xeon).", "BoltzTraP2, band interpolation and search for valleys (10 atoms, 8 bands, 196 irreducible k-points): 4 s on 4 vCPUs (Intel Xeon).", "Together these used 28 vCPU-minutes."]}}